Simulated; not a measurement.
{"formula": "KOs2O6", "space_group": "Fd-3m", "property": "band gap", "method": {"name": "HSE06, without phonons or spin–orbit coupling", "program": "dft", "known_error": "In our tests HSE06 left no gap in two magnets that are measured to have one of about 1 eV or more."}, "notes": ["The calculation keeps the crystal's symmetry, so it could miss a gap that needs orbitals or charges to order, or atoms to pair.", "Spin–orbit coupling, which is left out, can open a gap in a partly filled 4d or 5d shell.", "An atomic sphere holds only a third to three quarters of a 4d or 5d ion's spin.", "The remaining notes are on the crystal's structure and ground state.", "A real form can lie above another if it is made at high pressure or temperature. DFT can also misrank two forms, as r²SCAN puts rutile above anatase, and hcp Co above bcc.", "Without a U, r²SCAN can turn an insulating oxide or halide with moments into a metal.", "The magnetic orders were compared without spin–orbit coupling, which is strong on Os, and can change which is lowest.", "r²SCAN can give a metal moments that are too large, or that the real one lacks, and can choose the wrong order."], "caution": "The crystal's structure or ground state is in some doubt; see the notes after the results.", "structure": {"origin_choice": 2, "cell": {"a": 10.088}, "sites": [["K", "8a", 0.125, 0.125, 0.125], ["Os", "16d", 0.5, 0.5, 0.5], ["O", "48f", 0.433, 0.125, 0.125]], "relaxed_in": "r²SCAN", "starting_structure": "a measured one from the Crystallography Open Database"}, "values": {"band_gap_eV": 0.0, "sizes_of_the_largest_moments_within_atomic_spheres_μB": {"Os": 0.98}}, "measured": ["Measured: band gap 0 eV (β-pyrochlore, a metal, no gap)."], "ground_state": {"method": "r²SCAN", "program": "dft", "energy_above_hull_meV_per_atom": 20, "band_gap_eV": 0.0, "band_gap_with_spin_orbit_eV": 0.0, "magnetic_order": "antiferromagnetic"}, "notes_on_the_results": {"notes": ["The valence and conduction bands overlap, by at least 0.05 eV.", "The remaining notes are on the crystal's structure and ground state.", "The crystal lies 20 meV per atom above another structure of this formula, one from the Materials Project in space group P-1.", "In its magnetic order, a distortion shifts atoms by up to 0.09 Å, which is averaged out in the structure that is given.", "Spin–orbit coupling takes the ground state's density of states at the Fermi level from 0.25 to 0.33 per eV per atom."]}, "run_times": {"this_property": ["HSE06 single point with band energies, 2 runs (36 atoms, 32 k-points, bands at 6 k-points, spin-polarised): 2.4 to 2.6 min each on 32 vCPUs (AMD EPYC).", "PBEsol+U single point, 4 runs (36 atoms, 4 k-points, spin-polarised): 12 to 15 s each on 4 vCPUs (AMD EPYC), summing to 54 s.", "PBEsol+U search for the lowest filling of the orbitals (36 atoms, 4 k-points, spin-polarised, light settings): 1.7 min on 4 vCPUs (AMD EPYC).", "Together these used 2.8 vCPU-hours."]}}